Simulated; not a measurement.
{"material": "amorphous SiO₂/largely crystalline HfO₂ with an oxide layer of 75% Ti and 25% Mg", "family": "dipole layers between amorphous silica and largely crystalline hafnia", "design": {"dopant": "Mg", "codopant": "Ti", "share": 75}, "added_cations_1e14_per_cm2": {"Mg": 1.81, "Ti": 5.44}, "method": "Learned potentials made this structure. NEP89 quenched the two films, and PET-MAD relaxed them, and then, with every mass set to 25 u, melted the middle of the stack at 5000 K, held it at 3200 K for 4.5 ps, cooled it to 1400 K in 9 ps and then to 100 K, and relaxed it. r²SCAN at 500 eV (PAW, Γ point, dipole correction) then relaxed it for up to 12 steps, towards 0.12 eV/Å. Atoms tagged 0 stayed where the potentials put them, and those tagged 2 moved as one body. The undoped stacks' and crystalline oxides' values were calculated beforehand in the DFT code, with the same PAW files. A threshold shift is the vacuum step of a blank, which is the same stack with a layer of HfO₂, less this stack's.", "check_against_measurements": "This method missed its check: for six elements, differences between mean shifts were 0.32 V off, where 0.25 was allowed and predicting no change gives 0.44. That supports a large change's direction, and not its size. The other quantities are unchecked. Measured with Ti alone, in other stacks: about +0.25 V for 1 nm of its oxide (Maeng et al., Applied Physics Letters 96, 082905, 2010).", "limits": "There is no silicon channel, gate metal or fixed charge, and the layer was put at the interface by hand. The potentials have no explicit long-range electrostatics. PET-MAD's energies favour large dipoles more than r²SCAN's do, so it probably exaggerates differences between layers. The slab's free faces can set its gap. The melt's height is fixed by an assumed volume for each oxide, which the added thickness mostly repeats.", "note": "This is one small glass. Its step scatters from glass to glass by 0.6 to 1.2 V, depending on the layer, so only the mean of many is a prediction. A state's shares are as the DFT code divides it among the atoms, and another division would give other shares.", "zero_of_the_shifts": "The blank only adds HfO₂ to HfO₂, which should shift nothing, yet its vacuum step lies 0.26 ± 0.05 V from that of the stack with no layer, for an unknown cause. So the zero of these shifts is unsure by about that much, and those from the blank were mostly more negative than the measured ones. This layer's mean shift is negative from the blank and positive from the stack with no layer, so the calculation doesn't show which way it moves a threshold.", "threshold_shift_of_all_cells_V": {"mean": -0.209, "standard_error": 0.064, "cells": 125, "mean_from_the_stack_with_no_layer": 0.057}, "r2SCAN": {"vacuum_step_hafnia_less_silica_eV": -1.368, "slab_gap_eV": 2.761, "highest_filled_state_shares": {"O": 0.95, "Si": 0.0, "Hf": 0.05, "Ti": 0.0, "Mg": 0.0}, "lowest_empty_state_shares": {"O": 0.21, "Si": 0.0, "Hf": 0.04, "Ti": 0.75, "Mg": 0.0}, "threshold_shift_V": -0.093, "largest_force_left_eV_per_angstrom": 0.08, "dopants": {"Mg": {"effective_coordination_number": 5.43, "oxygen_bond_angstrom": 2.073, "share_of_its_oxygens_on_Si": 0.09, "share_of_its_oxygens_on_Hf": 0.91}, "Ti": {"effective_coordination_number": 4.62, "oxygen_bond_angstrom": 1.901, "share_of_its_oxygens_on_Si": 0.24, "share_of_its_oxygens_on_Hf": 0.76}}, "Si_O_Si_bridges": 43, "oxygens_on_one_Si": 10, "O_O_bonds": 0}, "structure_from_the_learned_potentials": {"cell_angstrom": [10.5, 10.5, 29.0], "elements": "O Si O O O O O O O O O O O Si Si Si O O Si Si O O O O Si Si O Si Si O Si O Si O O O O Si O Si Si O O O Si O O O O O Si O O O O O O O Si O Si O Si O O Si Si Si Si O O O Hf O O Hf Hf O O O O O O O O O O O O Hf O O O Hf O Hf O O O O O O Hf O Hf O O Hf Hf Hf O O Hf O O O Hf Hf O O O O Hf O Hf Hf O Hf O Hf O Hf O O Hf Hf O O O Hf O O O Hf O O O O Ti O O O Ti Ti O O Ti O O Mg O Ti Mg O Ti O", "tags": "0110011100010000110011011111000110010011100000101001011000011110001100111112112222211121222111121121222111221121222211221121212211222112221112121111111111111111111111", "positions_angstrom": [[9.02, 7.674, 6.292], [9.894, 7.2, 11.495], [2.891, 7.385, 11.24], [6.569, 7.898, 8.902], [5.704, 0.952, 7.944], [9.934, 6.135, 14.709], [4.307, 6.267, 16.696], [2.471, 1.649, 10.187], [7.184, 9.766, 6.354], [5.627, 4.313, 5.726], [6.888, 3.154, 7.611], [2.454, 2.253, 12.863], [9.786, 10.264, 6.252], [10.114, 6.482, 6.63], [3.222, 9.884, 6.572], [6.782, 3.162, 5.983], [10.365, 8.225, 12.655], [1.736, 5.934, 13.238], [4.653, 4.762, 6.992], [9.652, 3.538, 6.267], [5.451, 6.006, 10.465], [0.501, 7.238, 10.353], [3.261, 10.345, 8.124], [5.743, 2.416, 10.046], [4.87, 4.992, 11.569], [1.941, 7.829, 9.991], [1.913, 9.467, 9.998], [0.97, 5.739, 14.64], [9.175, 4.836, 8.889], [6.327, 1.685, 5.492], [5.993, 0.391, 6.42], [7.265, 9.851, 10.685], [3.75, 2.347, 13.862], [0.166, 2.249, 6.125], [3.303, 5.57, 6.567], [9.492, 3.106, 12.82], [5.41, 5.811, 7.958], [2.508, 6.942, 6.984], [7.378, 0.728, 15.164], [5.966, 2.486, 11.673], [7.816, 8.699, 9.652], [2.224, 7.022, 8.577], [3.272, 8.268, 6.492], [9.987, 6.098, 8.222], [8.67, 9.215, 6.783], [1.891, 0.118, 5.951], [8.541, 7.685, 10.714], [4.352, 3.371, 7.828], [7.214, 1.533, 12.122], [10.084, 5.055, 5.82], [0.534, 0.724, 6.655], [9.763, 5.688, 12.075], [1.067, 7.062, 6.273], [3.359, 2.77, 17.318], [6.14, 4.06, 12.016], [8.748, 9.251, 8.404], [8.274, 3.358, 5.411], [9.363, 3.619, 7.85], [5.638, 2.512, 8.417], [4.883, 1.941, 12.749], [7.365, 10.37, 12.226], [4.322, 5.903, 12.771], [10.074, 4.13, 11.689], [4.597, 10.316, 5.852], [0.81, 0.624, 8.284], [6.348, 6.304, 9.158], [2.442, 2.864, 11.341], [3.021, 6.872, 12.777], [2.168, 0.381, 9.174], [7.698, 5.417, 9.153], [8.891, 0.016, 12.817], [3.684, 3.931, 11.096], [8.728, 7.022, 16.001], [9.823, 7.881, 17.42], [7.392, 3.698, 20.005], [2.073, 0.838, 23.156], [9.497, 1.427, 19.367], [6.852, 8.077, 16.204], [3.822, 7.237, 23.588], [3.822, 10.044, 23.529], [7.321, 10.046, 23.536], [7.324, 1.988, 23.587], [3.823, 4.795, 23.534], [5.38, 8.055, 18.32], [9.895, 5.16, 17.299], [3.665, 8.572, 20.004], [9.063, 4.841, 21.58], [1.112, 3.761, 11.333], [9.072, 7.563, 21.773], [9.072, 0.841, 23.159], [5.571, 10.089, 21.575], [1.003, 9.273, 15.231], [3.164, 7.992, 13.902], [3.811, 6.914, 18.801], [2.393, 10.397, 17.129], [2.073, 6.089, 23.161], [7.818, 6.371, 18.619], [3.795, 1.318, 15.114], [9.062, 10.09, 21.575], [8.688, 2.808, 15.536], [7.321, 4.797, 23.542], [5.572, 4.841, 21.58], [5.574, 0.84, 23.16], [8.8, 8.713, 14.863], [5.582, 3.556, 19.217], [0.795, 2.479, 17.189], [3.823, 1.985, 23.586], [0.324, 3.426, 22.061], [7.548, 1.584, 17.05], [2.004, 3.004, 18.944], [2.07, 4.837, 21.578], [1.111, 1.086, 19.356], [3.825, 8.675, 22.058], [2.074, 2.31, 21.769], [5.573, 7.562, 21.775], [2.07, 10.086, 21.573], [3.142, 4.584, 16.281], [9.024, 4.775, 19.29], [0.321, 10.045, 23.526], [0.324, 7.237, 23.586], [0.357, 8.971, 19.861], [7.413, 8.78, 19.938], [0.323, 8.674, 22.057], [0.12, 3.382, 19.868], [7.323, 3.431, 22.064], [9.165, 7.924, 19.305], [7.324, 7.239, 23.589], [3.824, 3.426, 22.06], [7.38, 0.936, 19.213], [5.888, 9.962, 19.23], [0.325, 1.986, 23.586], [9.072, 6.091, 23.164], [5.575, 2.313, 21.775], [3.748, 3.187, 19.948], [2.722, 8.464, 15.786], [5.574, 6.09, 23.164], [9.073, 2.314, 21.773], [0.322, 4.795, 23.532], [2.297, 5.045, 18.24], [2.167, 9.817, 19.269], [4.06, 0.445, 18.908], [2.073, 7.56, 21.771], [10.294, 6.309, 19.607], [7.322, 8.68, 22.061], [9.419, 4.008, 10.237], [10.291, 0.921, 14.619], [4.494, 9.479, 15.713], [9.394, 0.48, 17.635], [4.022, 0.826, 16.891], [8.88, 2.954, 18.102], [6.066, 2.853, 17.469], [7.232, 5.624, 16.191], [10.094, 9.447, 13.972], [10.121, 3.578, 16.441], [1.85, 6.476, 15.834], [5.964, 0.166, 17.193], [6.309, 9.611, 15.255], [2.304, 7.962, 17.927], [5.269, 5.429, 18.791], [0.558, 0.494, 16.453], [3.866, 3.792, 14.614], [8.874, 1.746, 13.928], [0.857, 6.48, 17.851], [1.151, 4.226, 15.297], [6.221, 6.504, 17.329], [6.435, 9.619, 13.334]]}, "structure_after_r2SCAN": {"cell_angstrom": [10.5, 10.5, 29.0], "elements": "O Si O O O O O O O O O O O Si Si Si O O Si Si O O O O Si Si O Si Si O Si O Si O O O O Si O Si Si O O O Si O O O O O Si O O O O O O O Si O Si O Si O O Si Si Si Si O O O Hf O O Hf Hf O O O O O O O O O O O O Hf O O O Hf O Hf O O O O O O Hf O Hf O O Hf Hf Hf O O Hf O O O Hf Hf O O O O Hf O Hf Hf O Hf O Hf O Hf O O Hf Hf O O O Hf O O O Hf O O O O Ti O O O Ti Ti O O Ti O O Mg O Ti Mg O Ti O", "tags": "0110011100010000110011011111000110010011100000101001011000011110001100111112112222211121222111121121222111221121222211221121212211222112221112121111111111111111111111", "positions_angstrom": [[9.02, 7.674, 6.292], [9.947, 7.255, 11.432], [3.046, 7.449, 11.098], [6.569, 7.898, 8.902], [5.704, 0.952, 7.944], [10.11, 6.232, 14.543], [4.524, 6.416, 16.438], [2.505, 1.694, 10.118], [7.184, 9.766, 6.354], [5.627, 4.313, 5.726], [6.888, 3.154, 7.611], [2.479, 2.328, 12.743], [9.786, 10.264, 6.252], [10.114, 6.482, 6.63], [3.222, 9.884, 6.572], [6.782, 3.162, 5.983], [10.5, 8.283, 12.537], [1.859, 6.089, 13.046], [4.653, 4.762, 6.992], [9.652, 3.538, 6.267], [5.511, 6.02, 10.485], [0.55, 7.251, 10.295], [3.261, 10.345, 8.124], [5.794, 2.451, 10.024], [4.938, 5.005, 11.58], [1.978, 7.863, 9.955], [1.905, 9.498, 10.016], [1.149, 5.876, 14.463], [9.175, 4.836, 8.889], [6.327, 1.685, 5.492], [5.993, 0.391, 6.42], [7.29, 9.924, 10.593], [3.803, 2.36, 13.692], [0.166, 2.249, 6.125], [3.303, 5.57, 6.567], [9.652, 3.178, 12.74], [5.41, 5.811, 7.958], [2.508, 6.942, 6.984], [7.594, 0.849, 14.961], [6.036, 2.502, 11.63], [7.814, 8.712, 9.632], [2.224, 7.022, 8.577], [3.272, 8.268, 6.492], [9.987, 6.098, 8.222], [8.67, 9.215, 6.783], [1.891, 0.118, 5.951], [8.569, 7.742, 10.707], [4.352, 3.371, 7.828], [7.321, 1.6, 12.065], [10.084, 5.055, 5.82], [0.534, 0.724, 6.655], [9.808, 5.743, 11.991], [1.067, 7.062, 6.273], [3.634, 2.87, 17.054], [6.182, 4.056, 12.044], [8.748, 9.251, 8.404], [8.274, 3.358, 5.411], [9.363, 3.619, 7.85], [5.638, 2.512, 8.417], [4.914, 1.871, 12.598], [7.5, 10.441, 12.112], [4.429, 5.973, 12.756], [10.162, 4.205, 11.605], [4.597, 10.316, 5.852], [0.81, 0.624, 8.284], [6.348, 6.304, 9.158], [2.487, 2.939, 11.228], [3.174, 6.989, 12.636], [2.168, 0.381, 9.174], [7.698, 5.417, 9.153], [9.042, 0.077, 12.638], [3.752, 3.984, 11.051], [8.981, 7.116, 15.892], [10.212, 8.08, 17.144], [7.702, 4.014, 19.701], [2.403, 1.164, 22.844], [9.758, 1.619, 19.178], [7.073, 8.156, 15.932], [4.152, 7.563, 23.276], [4.152, 10.37, 23.217], [7.651, 10.372, 23.224], [7.654, 2.314, 23.275], [4.153, 5.121, 23.222], [5.701, 8.188, 18.062], [10.188, 5.321, 17.039], [4.076, 8.89, 19.7], [9.393, 5.167, 21.268], [1.192, 3.882, 11.177], [9.402, 7.889, 21.46], [9.402, 1.167, 22.847], [5.901, 10.415, 21.263], [1.253, 9.447, 15.018], [3.349, 8.154, 13.703], [4.181, 7.113, 18.581], [2.588, 10.528, 16.957], [2.403, 6.415, 22.849], [8.178, 6.639, 18.172], [3.79, 1.325, 14.921], [9.392, 10.416, 21.262], [8.916, 2.918, 15.363], [7.651, 5.123, 23.23], [5.902, 5.167, 21.267], [5.904, 1.166, 22.848], [9.084, 8.832, 14.769], [5.917, 3.65, 18.922], [1.058, 2.576, 16.916], [4.153, 2.311, 23.274], [0.654, 3.752, 21.748], [7.801, 1.738, 16.834], [2.306, 3.147, 18.699], [2.4, 5.163, 21.266], [1.339, 1.282, 19.134], [4.155, 9.001, 21.746], [2.404, 2.636, 21.457], [5.903, 7.888, 21.463], [2.4, 10.412, 21.261], [3.372, 4.702, 16.029], [9.348, 5.006, 18.981], [0.651, 10.371, 23.214], [0.654, 7.563, 23.274], [0.662, 9.205, 19.591], [7.736, 9.062, 19.616], [0.653, 9.0, 21.744], [0.438, 3.639, 19.581], [7.653, 3.757, 21.751], [9.492, 8.169, 18.985], [7.654, 7.565, 23.277], [4.154, 3.752, 21.748], [7.524, 1.249, 18.994], [6.117, 10.14, 18.98], [0.655, 2.312, 23.273], [9.402, 6.417, 22.852], [5.905, 2.639, 21.462], [4.059, 3.456, 19.656], [2.927, 8.606, 15.579], [5.904, 6.416, 22.852], [9.403, 2.64, 21.46], [0.652, 5.121, 23.22], [2.505, 5.09, 17.92], [2.448, 10.024, 19.014], [4.295, 0.722, 18.655], [2.403, 7.886, 21.459], [10.59, 6.55, 19.331], [7.652, 9.006, 21.748], [9.414, 3.992, 10.22], [10.455, 1.012, 14.439], [4.712, 9.581, 15.569], [9.598, 0.591, 17.496], [4.22, 0.972, 16.688], [9.175, 3.115, 17.871], [6.34, 3.044, 17.138], [7.452, 5.689, 15.884], [10.304, 9.562, 13.802], [10.372, 3.683, 16.22], [2.058, 6.633, 15.621], [6.204, 0.31, 16.967], [6.502, 9.711, 15.1], [2.622, 8.076, 17.742], [5.565, 5.536, 18.474], [0.761, 0.606, 16.239], [4.054, 3.8, 14.397], [9.013, 1.801, 13.78], [1.176, 6.624, 17.599], [1.398, 4.363, 15.076], [6.428, 6.58, 16.968], [6.598, 9.666, 13.217]]}, "run_times": ["melt and quench of 2 cells with the learned potential PET-MAD, 64 runs (166 atoms): 2,293 to 5,733 s each on 4 vCPUs (AMD EPYC, Intel Xeon).", "r²SCAN relaxation, 127 runs (166 atoms): 90 to 1,188 s each on 16 vCPUs (AMD EPYC, Intel Xeon).", "HSE06 single point, 4 runs (166 atoms): 429 to 590 s each on 16 vCPUs (AMD EPYC)."]}